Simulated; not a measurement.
{"formula": "LiGa(BO3)(OH)·H2O", "space_group": "Cc", "property": "spin–orbit splittings at the band edges", "method": {"name": "r²SCAN with spin–orbit coupling", "program": "dft", "known_error": "In our tests on 11 semiconductors with no atom heavier than tellurium, r²SCAN's split-off energies were typically 5% under the measured ones (in Carrier and Wei, arXiv:cond-mat/0403409), while its gaps are usually too narrow, and its spin splittings have had only one test against measurement (Sakano et al., arXiv:1205.3005)."}, "notes": ["The bands, and so the gap, were made self-consistent with spin–orbit coupling, with no atom moved.", "Coordinates of k are in the reciprocal axes of the conventional cell.", "The remaining notes are on the crystal's structure and ground state.", "The gap in r²SCAN+rVV10 is typically 20 to 30% too narrow, by our tests."], "structure": {"cell": {"a": 4.814, "b": 8.342, "c": 11.567, "beta": 91.98}, "sites": [["Li", "4a", 0, -0.0024, 0], ["Ga", "4a", 0.0063, 0.3333, 0.1162], ["H", "4a", 0.0322, 0.1203, 0.3095], ["H", "4a", 0.1717, 0.3937, 0.3032], ["H", "4a", 0.1938, 0.0456, 0.8092], ["B", "4a", 0.0006, 0.3358, 0.5627], ["O", "4a", 0.0234, 0.0077, 0.3339], ["O", "4a", 0.1386, 0.4792, 0.5564], ["O", "4a", 0.1451, 0.1946, 0.5656], ["O", "4a", 0.2162, 0.1656, 0.0657], ["O", "4a", 0.5045, 0.1618, 0.7749]], "relaxed_in": "r²SCAN+rVV10", "starting_structure": "a calculated one from the Materials Project"}, "values": {"r²SCAN_gap_without_the_coupling_eV": 5.22, "r²SCAN_gap_with_the_coupling_eV": 5.22, "valence_top_at": "near k = (0.67, 0, −0.25)", "conduction_bottom_at": "Γ", "valence_spin_splitting_meV": 2, "conduction_spin_splitting_meV": 0, "conduction_spin_splitting_coefficient_α_eV_Å": "under 0.05"}, "ground_state": {"method": "r²SCAN+rVV10", "program": "dft", "energy_above_hull_meV_per_atom": 32, "magnetic_order": "none"}, "notes_on_the_results": {"notes": ["Without the coupling, neither edge is a threefold level that lies clear of the other bands, so no split-off energy is given.", "Spins at the valence edge: the band's two branches lie 2.2 meV apart. The edge is a valley away from the k-points at which time reversal makes them meet, so it has no linear coefficient.", "Spins at the conduction edge: the band's two branches lie within 1 meV of each other. Near Γ they have no splitting that is linear in k, or one with a coefficient under 0.05 eV Å."]}, "run_times": {"this_property": ["r²SCAN single point (22 atoms, 48 k-points): 16 s on 4 vCPUs (Intel Xeon).", "r²SCAN single point (22 atoms, 192 k-points): 17 s on 16 vCPUs (Intel Xeon).", "r²SCAN single point with band energies (22 atoms, 48 k-points, bands at 105 k-points): 17 s on 16 vCPUs (Intel Xeon).", "r²SCAN single point with band energies, 2 runs (22 atoms, 48 k-points): 17 s (bands at 18 k-points) and 27 s (bands at 12 k-points) on 4 vCPUs (Intel Xeon).", "r²SCAN+SOC single point with band energies (22 atoms, 48 k-points, with a search for the band edges over many further k-points): 80 s on 16 vCPUs (Intel Xeon).", "Together these used 34 vCPU-minutes."]}}